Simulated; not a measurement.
{"material": "amorphous Ni₃₆Ir₂₈Al₂₀P₁₆", "nominal_atomic_percent": {"Al": 20.0, "Ir": 28.0, "Ni": 36.0, "P": 16.0}, "how_its_cells_were_made": "The learned potential PET-MAD-S 1.6 cooled 6 melts of about 100 atoms (starting temperature 2000 to 2200 K) at 22 to 24 K/ps, with its pressure corrected to DFT's, to 45% of their starting temperature, and then to 300 K in a few ps. VASP, in r²SCAN at one k-point, without spin, then relaxed each glass's atoms and volume at 0 K. So fast a quench leaves more disorder than a real glass has, and the composition may really crystallise or unmix.", "cell": "Number 2 of 6. One cell's values scatter about the glass's.", "atoms_in_the_cell": {"Al": 20, "Ir": 28, "Ni": 36, "P": 16}, "structure": {"method": "A learned potential's quench, relaxed in r²SCAN by VASP.", "cubic_cell_side_angstrom": 10.908, "positions_angstrom": {"Al": [[5.12, 1.1, 0.17], [6.6, 10.34, 5.26], [5.53, 10.25, 9.07], [2.95, 6.24, 4.92], [6.86, 6.87, 1.14], [4.88, 4.25, 4.64], [0.41, 10.6, 6.79], [2.3, 10.34, 2.17], [7.31, 7.43, 5.3], [8.81, 1.34, 5.33], [6.82, 6.33, 8.1], [3.61, 5.23, 8.81], [4.15, 6.68, 0.61], [0.49, 2.57, 2.45], [1.4, 9.58, 10.52], [10.57, 4.93, 10.44], [10.48, 7.84, 6.07], [6.82, 3.84, 0.84], [2.77, 10.46, 5.33], [4.25, 8.25, 7.51]], "Ir": [[1.22, 4.27, 8.53], [8.19, 2.88, 7.33], [2.84, 7.62, 9.4], [0.56, 9.63, 4.54], [6.89, 3.58, 3.35], [0.03, 0.32, 1.12], [4.73, 10.87, 6.83], [10.59, 7.41, 10.85], [3.92, 9.69, 0.15], [5.11, 6.37, 6.09], [8.94, 9.75, 5.79], [9.41, 3.74, 1.42], [5.01, 6.88, 3.19], [0.62, 0.62, 9.16], [5.73, 7.82, 9.9], [8.21, 10.69, 3.24], [8.18, 5.55, 10.27], [5.53, 4.17, 7.53], [6.69, 8.7, 7.25], [0.3, 8.61, 8.43], [4.61, 10.83, 3.58], [0.84, 5.54, 6.05], [8.71, 8.75, 1.41], [7.55, 0.59, 10.21], [2.82, 8.48, 3.66], [2.58, 5.65, 2.48], [3.93, 3.27, 10.76], [6.24, 2.08, 5.71]], "Ni": [[1.96, 8.13, 6.32], [10.55, 1.97, 7.03], [3.16, 4.12, 6.49], [4.86, 8.7, 5.16], [2.66, 1.69, 2.95], [7.29, 4.87, 5.71], [2.12, 3.76, 4.19], [3.62, 0.92, 9.13], [9.15, 8.2, 3.81], [2.53, 9.94, 7.99], [6.26, 10.25, 1.44], [8.88, 3.0, 9.91], [9.32, 6.37, 1.95], [4.97, 4.73, 1.98], [0.12, 4.89, 3.27], [0.31, 2.62, 10.74], [6.77, 8.63, 3.21], [3.62, 1.91, 5.18], [10.08, 6.2, 8.34], [5.91, 1.94, 8.77], [7.66, 0.24, 7.61], [2.36, 1.06, 0.41], [8.36, 7.81, 9.34], [9.62, 9.85, 10.11], [0.27, 8.82, 2.18], [7.4, 6.13, 3.41], [0.86, 1.47, 4.77], [2.12, 1.72, 7.3], [0.71, 7.13, 4.0], [7.18, 1.62, 1.6], [4.88, 2.23, 2.3], [9.95, 3.6, 5.33], [5.58, 5.17, 10.21], [2.03, 5.5, 10.79], [9.4, 6.04, 4.98], [2.2, 7.88, 1.09]], "P": [[1.37, 6.6, 8.02], [4.63, 8.93, 2.22], [7.03, 3.85, 9.18], [6.5, 1.29, 3.6], [9.11, 4.97, 6.9], [9.32, 1.22, 8.73], [9.13, 1.6, 0.76], [4.3, 2.19, 7.25], [7.33, 9.27, 10.65], [3.12, 3.53, 1.93], [2.13, 2.46, 9.56], [0.6, 6.59, 1.85], [8.99, 9.27, 7.96], [10.42, 0.34, 3.36], [8.91, 4.52, 3.53], [1.16, 3.23, 6.06]]}}, "density": {"method": "The volume that VASP's r²SCAN gave after the learned potential's quench.", "known_error": "Against 31 measured amorphous metals it was 3% high on average, and its root-mean-square error in a change was 9%.", "g_per_cm3": 10.9}, "resistivity": {"method": "Calculated by the Kubo–Greenwood formula, in r²SCAN without spin, by our plane-wave PAW DFT code, at 500 eV on a shifted 3×3×3 mesh. The formula's delta function is broadened to a half-width of 0.1 eV at 1/e of its height. The conductivity is averaged over the axes. The structure is VASP's relaxed one, with no thermal motion, so the temperature enters only by the Fermi function. Spin–orbit coupling, localisation beyond the cell, and a real sample's impurities, voids and surfaces are left out.", "known_error": "It narrowly missed our bar on 93 measured amorphous metals with under 40% of Mn, Fe and Co. It was about 10% low on average, and the root-mean-square error of the logarithm was 26% (32% among films), against 53% for one constant. By a split made afterwards, the 71 that are based on transition metals give 21% against 28%, with 83% of clearly different pairs in the right order, where our bar is 85%. All ten that measure over 300 µΩ cm came out at 0.4 to 0.7 of that. Only one of the 93 held nitrogen, and none was a boride or phosphide of an early transition metal.", "at_300_k_microohm_cm": 180.0, "at_other_broadenings_microohm_cm": {"0.05 eV": 184.0, "0.2 eV": 181.0, "0.4 eV": 173.0}, "notes_on_the_results": {"cautions": ["Among the checked alloys that were calculated at 100 to 200 µΩ cm, one constant did as well as this method (22%), so a small difference from another such alloy may not be real."]}}, "density_of_states": {"method": "Our sums over the same levels, in r²SCAN without spin, by our plane-wave PAW DFT code, each broadened by exp(−x²/s²) with s = 0.15 eV, and counting both spins.", "known_error": "It wasn't checked against measurements. A measured Sommerfeld coefficient is larger than the bare one, by the electrons' coupling to vibrations and spins.", "at_the_fermi_level_per_ev_and_atom": 0.52}, "run_times": ["r²SCAN ground state and Kubo–Greenwood sums in our DFT code (100 atoms): 195 s on 16 vCPUs (AMD EPYC)."]}